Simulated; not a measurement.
{"formula": "Rb2SnBr2Cl2", "space_group": "I4/mmm", "property": "relaxed structure and formation energy", "method": {"name": "r²SCAN+rVV10", "program": "dft"}, "notes": ["A learned potential took the relaxation's first steps, and DFT finished it. No distortion of lower symmetry was looked for, except any that an order of spins or orbitals brings, so the crystal may be unstable against one.", "The values with spin–orbit coupling rest on a further run, with no atom moved. All the others leave it out.", "The hull is built from a list of measured and predicted phases of these elements, in the same method. Most of those were relaxed by a learned potential and then loosely by DFT, which in a few left the potential's cell as it was.", "The formation energy is relative to bcc Rb, grey Sn, solid Br₂ and Cl₂ molecules.", "Our list of phases has no other structure of this formula, so none was compared.", "The gap of a halide in r²SCAN+rVV10 is typically 25 to 35% too narrow, by our tests.", "With spin–orbit coupling a gap in r²SCAN+rVV10 is usually too narrow, so it needn't be nearer the real one than the gap without."], "values": {"formation_energy_eV_per_atom": -1.651, "energy_above_hull_meV_per_atom": 54, "cohesive_energy_eV_per_atom": 3.18, "band_gap_eV": 1.54, "gap_is_direct": true, "least_direct_gap_eV": 1.54, "density_g_per_cm3": 3.37, "volume_Å3_per_atom": 36.6, "magnetic_order": "none", "formation_energy_with_spin_orbit_eV_per_atom": -1.645, "band_gap_with_spin_orbit_eV": 1.36, "least_direct_gap_with_spin_orbit_eV": 1.36, "dimensions_of_bonding": 3, "is_polar": false, "nearest_neighbours_Å": {"Sn–Cl": 2.73, "Sn–Br": 2.93, "Rb–Br": 3.35}, "neighbours": {"Rb": "5 Br (1 at 3.35 and 4 at 3.91 Å) and 4 Cl at 3.58 Å", "Sn": "4 Cl at 2.73 Å and 2 Br at 2.93 Å [SnCl₄Br₂ octahedron]", "Br": "1 Sn at 2.93 Å and 5 Rb (1 at 3.35 and 4 at 3.91 Å)", "Cl": "2 Sn at 2.73 Å (180° apart) and 4 Rb at 3.58 Å"}, "lowest_mixture_of_other_formulas": [{"formula": "Rb4Sn3Br8Cl2", "space_group": "Cmc2_1", "share_of_atoms": 0.56, "formation_energy_eV_per_atom": -1.497, "structure_is_from": "OQMD"}, {"formula": "Rb3SnCl5", "space_group": "Pnma", "share_of_atoms": 0.396, "formation_energy_eV_per_atom": -1.968, "structure_is_by_analogy": true}, {"formula": "RbBr", "space_group": "Pm-3m", "share_of_atoms": 0.044, "formation_energy_eV_per_atom": -1.985, "structure_is_from": "the Materials Project"}], "energy_above_that_mixture_meV_per_atom": 54}, "structure": {"cell": {"a": 5.456, "c": 17.214}, "sites": [["Rb", "4e", 0, 0, 0.3653], ["Sn", "2a", 0, 0, 0], ["Br", "4e", 0, 0, 0.1705], ["Cl", "4c", 0, 0.5, 0]], "relaxed_in": "r²SCAN+rVV10", "before_relaxation": {"source": "a calculated one from the Open Quantum Materials Database", "space_group": "I4/mmm", "cell": {"a": 5.541, "c": 17.438}, "sites": [["Rb", "4e", 0, 0, 0.3639], ["Sn", "2a", 0, 0, 0], ["Br", "4e", 0, 0, 0.1704], ["Cl", "4c", 0, 0.5, 0]]}}, "notes_on_the_results": {"notes": ["Through its 2 Br and 4 Cl, Sn shares corners with 4 Sn (Sn–Cl–Sn 180°). That count leaves out Rb.", "The RbBr in the mixture lies 3 meV per atom below its usual form, which is in space group Fm-3m (COD 9009737).", "No moments survive from a start with parallel spins.", "The band gap is direct, at the zone-boundary point k = (0.5, 0.5, 0). Here k is in the reciprocal axes of the conventional cell."], "on_the_method": {"known_error": "On compounds with a large volume per atom in our tests, it missed measured formation enthalpies by 0.06 eV per atom and volumes by 1.7% on average. Its competing phases and elements may have used any of our builds. Put on one zero, their energies agreed within 0.13 meV per atom in nine of ten, but about one magnetic run in fifty ended in another state."}}, "run_times": {"relaxation_and_ground_state": ["The learned potential PET-MAD, first guess at the structure, which DFT may not use (7 atoms): 10 s on 4 vCPUs (AMD EPYC).", "r²SCAN+rVV10 single point, 2 runs (7 atoms): 10 s (36 k-points, spin-polarised) and 11 s (32 k-points) on 4 vCPUs (Intel Xeon).", "r²SCAN+rVV10 relaxation (7 atoms, 36 k-points, 6 steps): 17 s on 4 vCPUs (Intel Xeon).", "r²SCAN+rVV10 relaxation (7 atoms, 147 k-points, 5 steps): 8 s on 16 vCPUs (Intel Xeon).", "r²SCAN+rVV10 single point with band energies, 2 runs (7 atoms, 36 k-points): 12 s (bands at 16 k-points) and 22 s (bands at 51 k-points) on 4 vCPUs (Intel Xeon).", "r²SCAN+rVV10+SOC single point with band energies (7 atoms, 32 k-points, bands at 7 k-points): 13 s on 4 vCPUs (Intel Xeon).", "r²SCAN+rVV10+SOC single point with band energies (7 atoms, 32 k-points, with a search for the band edges over many further k-points): 10 s on 16 vCPUs (Intel Xeon).", "Together these used 11 vCPU-minutes."]}}